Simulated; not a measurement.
{"formula": "C11H11ClNO5Re", "space_group": "Pc", "property": "Bader charges", "method": {"name": "r²SCAN+rVV10, with Bader's analysis of the density", "program": "our DFT code", "known_error": "In our tests on over 100 crystals, our DFT code's and VASP's mean charges of an element differed by 0.01 e in the median, and by about 0.3 e at most, in perchlorates, where our DFT code's match a calculation with all the electrons."}, "notes": ["Sites are numbered by element in the order of the structure's list, and are given only where an element's atoms differ by 0.05 e or more.", "A Bader charge is not an oxidation state: in a salt it's usually smaller, and in an alloy it also counts how the atoms share the space.", "Our own script averages the atoms' charges, and gives any maximum of the density on a bond between two like atoms of a non-metal or metalloid to those atoms.", "The values leave out spin–orbit coupling.", "The remaining notes are on the crystal's structure and ground state.", "In a crystal of molecules, the gap in r²SCAN+rVV10 was typically 35 to 45% narrower than by G₀W₀ in our tests."], "structure": {"cell": {"a": 6.563, "b": 8.203, "c": 12.267, "beta": 104.3}, "sites": [["N", "2a", -0.0001, 0.1936, -0.0023], ["H", "2a", 0.0372, 0.4174, 0.4208], ["H", "2a", 0.1035, 0.4709, 0.1627], ["H", "2a", 0.2894, 0.3112, 0.3387], ["H", "2a", 0.4103, 0.4196, 0.9563], ["H", "2a", 0.4774, 0.434, 0.2912], ["H", "2a", 0.5268, 0.2224, 0.3183], ["H", "2a", 0.5798, 0.4207, 0.5247], ["H", "2a", 0.5955, 0.3803, 0.0859], ["H", "2a", 0.684, 0.1855, 0.7372], ["H", "2a", 0.7981, 0.4793, 0.7448], ["H", "2a", 0.8228, 0.011, 0.9034], ["Re", "2a", 0.1389, 0.0372, 0.1397], ["C", "2a", 0.0585, 0.3509, 0.0029], ["C", "2a", 0.1992, 0.4129, 0.1119], ["C", "2a", 0.2647, 0.081, 0.7736], ["C", "2a", 0.345, 0.0487, 0.5706], ["C", "2a", 0.406, 0.3139, 0.289], ["C", "2a", 0.491, 0.4723, 0.0371], ["C", "2a", 0.7888, 0.2367, 0.8115], ["C", "2a", 0.8521, 0.3984, 0.8159], ["C", "2a", 0.8653, 0.1383, 0.904], ["C", "2a", 0.9822, 0.1525, 0.5936], ["C", "2a", 0.9874, 0.4566, 0.9135], ["O", "2a", 0.3048, 0.2741, 0.1735], ["O", "2a", 0.3376, 0.1572, 0.853], ["O", "2a", 0.3424, 0.471, 0.5977], ["O", "2a", 0.4704, 0.1047, 0.5298], ["O", "2a", 0.8896, 0.2719, 0.5643], ["Cl", "2a", 0.8862, 0.1799, 0.2279]], "relaxed_in": "r²SCAN+rVV10", "starting_structure": "a measured one from the Crystallography Open Database"}, "values": {"mean_charges_e": {"N": -1.35, "H": 0.08, "Re": 1.55, "C": 0.5, "O": -1.18, "Cl": -0.68}, "charges_of_unlike_sites_e": {"H1": 0.11, "H2": 0.09, "H3": 0.06, "H4": 0.04, "H5": 0.06, "H6": 0.08, "H7": 0.08, "H8": 0.06, "H9": 0.1, "H10": 0.09, "H11": 0.11, "C1": 0.52, "C2": 1.04, "C3": 0.87, "C4": 0.88, "C5": 0.4, "C6": 0.4, "C7": 0.01, "C8": -0.03, "C9": 0.53, "C10": 0.86, "C11": 0.0, "O1": -1.11, "O2": -1.22, "O3": -1.13, "O4": -1.21, "O5": -1.23}, "mean_basin_volumes_Å3": {"N": 12.0, "H": 6.2, "Re": 14.0, "C": 9.8, "O": 16.6, "Cl": 32.4}}, "ground_state": {"method": "r²SCAN+rVV10", "program": "our DFT code", "energy_above_hull_meV_per_atom": 249, "magnetic_order": "none"}, "run_times": {"this_property": ["Our DFT code, r²SCAN+rVV10 single point with Bader charges (60 atoms, 72 k-points): 63 s on 16 vCPUs (Intel Xeon)."]}}